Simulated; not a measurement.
{"formula": "Sc4N2S3", "space_group": "C2/m", "property": "Bader charges", "method": {"name": "r²SCAN, with Bader's analysis of the density", "program": "our DFT code", "known_error": "In our tests on over 100 crystals, our DFT code's and VASP's mean charges of an element differed by 0.01 e in the median, and by about 0.3 e at most, in perchlorates, where our DFT code's match a calculation with all the electrons."}, "notes": ["A Bader charge is not an oxidation state: in a salt it's usually smaller, and in an alloy it also counts how the atoms share the space.", "Our own script averages the atoms' charges, and gives any maximum of the density on a bond between two like atoms of a non-metal or metalloid to those atoms.", "The remaining notes are on the crystal's structure and ground state.", "The gap in r²SCAN is typically 20 to 30% too narrow, by our tests."], "values": {"mean_charges_e": {"Sc": 1.88, "N": -1.71, "S": -1.37}, "mean_basin_volumes_Å3": {"Sc": 9.9, "N": 17.0, "S": 27.7}}, "structure": {"cell": {"a": 12.094, "b": 3.582, "c": 9.165, "beta": 127.75}, "sites": [["Sc", "4i", 0.2345, 0, 0.3511], ["Sc", "4i", 0.4386, 0, 0.1515], ["N", "4i", 0.3597, 0, 0.6346], ["S", "2a", 0, 0, 0], ["S", "4i", 0.1741, 0, 0.7803]], "relaxed_in": "r²SCAN", "starting_structure": "a calculated one from the Materials Project"}, "ground_state": {"method": "r²SCAN", "program": "our DFT code", "energy_above_hull_meV_per_atom": 43, "magnetic_order": "none"}, "run_times": {"this_property": ["Our DFT code, r²SCAN single point with Bader charges (9 atoms, 240 k-points): 14 s on 4 vCPUs (AMD EPYC)."]}}